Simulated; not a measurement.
{"formula": "PbSe", "space_group": "Fm-3m", "property": "barrier to an ion's migration", "of": {"ion": "Se", "charge": -2, "mechanism": "vacancy", "path": "the easiest"}, "method": {"name": "r²SCAN+rVV10 in a supercell, on paths from nudged elastic bands in the learned potential PET-MAD", "program": "The DFT code, with UPET 0.3.1 and ASE 3.30 for the paths", "known_error": "For doubly charged ions in crystals without moments we have compared only four barriers with measurements, which plain r²SCAN missed by 0.1 to 0.3 eV, three of them too low."}, "notes": ["The barrier is the least energy, above the lowest form of one isolated vacancy, at which the hops that were found join into an endless path. The energy to make the vacancy, its binding to other defects, and zero-point motion are left out.", "The potential's own values come from structures that the learned potential PET-MAD relaxed and DFT didn't. The potential was trained on r²SCAN, and has no notion of charge.", "Within one search, any second potential only recalculates the energies, with no atom moved, and its figures aren't given here.", "Fixed settings of the search for hops, unless a run says otherwise: BFGS relaxes the defect's forms to 0.015 eV/Å or for 150 steps, whichever comes first. A band starts with 5 to 9 images between its ends, and has springs of 1 eV/Å² and the improved tangent. FIRE moves it to 0.3 eV/Å or for 25 steps, and then, with its top image climbing and looser limits for the others, to 0.04 eV/Å or for 80 steps. A band that passes a resting place is split there. A top image that hasn't settled is then moved on its own, by BFGS. A hop is given up if its ends relax to other places, if over 0.12 eV/Å is left on its top image, or if an atom jumps over 2.2 Å between images. In a larger cell BFGS relaxes each form and saddle to 0.01 eV/Å or for 110 steps, with a saddle kept from moving along its band. Any band still running 120 minutes into the search is stopped, and so is any relaxation at 180 minutes.", "Fixed settings of DFT's correction of a hop: it takes up to 10 quasi-Newton steps, which start from the potential's force constants and move no atom over 0.2 Å. They end once the next is predicted to change the energy by under 0.02 eV, or 0.06 after the last that is allowed, and that change is added. A saddle whose first forces reach 0.15 eV/Å (rms) is also tested by a step off it.", "The values leave out spin–orbit coupling.", "The remaining notes are on the crystal's structure and ground state.", "Without spin–orbit coupling, the gap in r²SCAN+rVV10 of a compound of Pb, Bi or Po can be far wider than the real one, as it is in PbTe and Bi₂Te₃.", "With spin–orbit coupling a gap in r²SCAN+rVV10 is usually too narrow, so it needn't be nearer the real one than the gap without."], "caution": "Some of these results are doubtful; see the notes after them.", "structure": {"cell": {"a": 6.14}, "sites": [["Pb", "4a", 0, 0, 0], ["Se", "4b", 0.5, 0.5, 0.5]], "relaxed_in": "r²SCAN+rVV10", "starting_structure": "a measured one from the Crystallography Open Database"}, "values": {"barrier_eV": 1.71, "path_crosses_the_crystal": "in all three directions", "hops_calculated_in_DFT": [{"between": "two Se sites", "length_Å": 4.34, "direction": "along ⟨110⟩", "saddle_above_the_lowest_form_eV": 1.71}], "neighbours_of_the_moving_ion": {"at_the_limiting_saddle": "3 Pb at 2.76 to 3.19 Å, 1 more Pb at 3.24 Å and 4 Se at 3.63 to 4.07 Å", "nearest_other_atom_there": "Pb at 4.02 Å", "nearest_Pb_there_had_they_not_moved": "2.20 to 3.48 Å", "nearest_Pb_when_it_is_on_its_lattice_site": "6 at 3.07 Å"}, "by_the_learned_potential_alone": {"barrier_without_size_correction_eV": null, "energies_along_the_limiting_hop_without_size_correction_eV": [0.0, 0.17, 0.59, 1.07, 1.26, 1.08, 0.62, 0.18, 0.0], "limiting_hop_bows_by_Å": 0.3}}, "ground_state": {"method": "r²SCAN+rVV10", "program": "dft", "energy_above_hull_meV_per_atom": 0, "magnetic_order": "none"}, "notes_on_the_results": {"notes": ["The supercell has 54 atoms and repeats every 13.0 Å, with the crystal's lattice held. The vacancy is made by removing Se²⁻, against a uniform background charge, so no polaron goes with it.", "For the vacancy, DFT's energy is that of a structure which the potential relaxed and DFT didn't, since DFT's forces on it were already small.", "The barrier isn't corrected for the strain between the defect and its periodic copies, which is often worth 0.1 eV. The potential's correction, from a cell of 324 atoms (22.6 Å), wasn't applied, since its energies, on structures that it relaxed and DFT didn't, shift there against each other by up to 0.26 eV, which is more than strain would explain, so the cell's size may matter more than usual. By a sum over point charges, the charge's interaction with its copies makes the barrier too high by about 0.7 eV divided by the static permittivity, which wasn't calculated.", "On the potential's vacancy and saddle, r²SCAN+rVV10 found forces of 0.05 eV/Å (rms). Relaxing the saddle in r²SCAN+rVV10 moved atoms by up to 0.10 Å. That took 1 step for the saddle.", "The potential's own barrier has no value, since the top of a hop that may decide the barrier changes from 1.26 to 1.52 eV between supercells of 54 and 324 atoms. Taken as they stand, its energies give 1.26 eV in this supercell.", "The search follows a limited number of forms and hops, and can miss a lower path. Of 2 candidate hops, 1 was followed to a saddle.", "The remaining notes are on the crystal's structure and ground state.", "An estimate puts this formula's other structure higher. It rests on a stored DFT result in the DFT code's r²SCAN+rVV10."]}, "run_times": {"this_property": ["The learned potential PET-MAD, relaxations and nudged elastic bands for a vacancy's hops (53 atoms, at least 1 path, minima and saddles relaxed again with 323 atoms): 65 s on 16 vCPUs (AMD EPYC).", "The learned potential PET-MAD, finite-difference Hessian to precondition DFT's steps, 2 runs (53 atoms): 25 to 30 s each on 4 vCPUs (Intel Xeon).", "r²SCAN+rVV10 single point (53 atoms, 4 k-points, charged cell): 2.6 min on 4 vCPUs (AMD EPYC).", "r²SCAN+rVV10 single point, 2 runs (53 atoms, 4 k-points, charged cell): 79 to 96 s each on 16 vCPUs.", "Together these used 78 vCPU-minutes."]}}